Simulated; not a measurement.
{"formula": "V2P5O16", "space_group": "P2/c", "property": "relaxed structure and formation energy", "method": {"name": "r²SCAN+U (U = 1 eV on V)", "program": "dft", "known_error": "On oxides and halides with a U in our tests, it missed measured formation enthalpies by 0.03 eV per atom and volumes by 1% on average. Its competing phases and elements may have used any of our builds. Put on one zero, their energies agreed within 0.13 meV per atom in nine of ten, but about one magnetic run in fifty ended in another state."}, "notes": ["A learned potential took the relaxation's first steps, and DFT finished it. No distortion of lower symmetry was looked for, except any that an order of spins or orbitals brings, so the crystal may be unstable against one.", "The hull is built from a list of measured and predicted phases of these elements, in the same method. Most of those were relaxed by a learned potential and then loosely by DFT, which in a few left the potential's cell as it was.", "The energies of the metals with a U, and of O₂, F₂ and Cl₂, each have a shift that is fitted to measured formation enthalpies.", "The states at the Fermi level are averaged over about 0.1 eV.", "A label such as P1 counts that element's sites, in the structure's order.", "The formation energy is relative to V's fitted energy, black P (measured enthalpies usually start from red P or else from white P, which lies higher) and O₂'s fitted energy.", "Our list of phases has no other structure of this formula, so none was compared.", "The relaxed crystal is itself among the listed phases, one from the Materials Project.", "r²SCAN+U can choose the wrong magnetic order, or give one to a crystal that really has none."], "caution": "Some of these results are doubtful; see the notes after them.", "structure": {"cell": {"a": 5.04, "b": 6.721, "c": 18.832, "beta": 89.97}, "sites": [["V", "4g", 0.2464, 0.1802, 0.4063], ["P", "2e", 0, 0.2664, 0.25], ["P", "4g", 0.2471, 0.1251, 0.5765], ["P", "4g", 0.2604, 0.4622, 0.1304], ["O", "4g", 0.0349, 0.0439, 0.9263], ["O", "4g", 0.0643, 0.3619, 0.0831], ["O", "4g", 0.1518, 0.1512, 0.3039], ["O", "4g", 0.2005, 0.4151, 0.212], ["O", "4g", 0.2232, 0.3066, 0.6321], ["O", "4g", 0.3379, 0.2109, 0.5066], ["O", "4g", 0.4379, 0.0173, 0.1114], ["O", "4g", 0.452, 0.4174, 0.383]], "relaxed_in": "r²SCAN+U (U = 1 eV on V)", "before_relaxation": {"source": "a calculated one from the Materials Project", "space_group": "P2/c", "cell": {"a": 5.135, "b": 6.818, "c": 19.072, "beta": 90.9}, "sites": [["V", "4g", 0.251, 0.1814, 0.4065], ["P", "2e", 0, 0.2743, 0.25], ["P", "4g", 0.2454, 0.1253, 0.5761], ["P", "4g", 0.2534, 0.4641, 0.1309], ["O", "4g", 0.0274, 0.0387, 0.9243], ["O", "4g", 0.0476, 0.3679, 0.0855], ["O", "4g", 0.1512, 0.1594, 0.304], ["O", "4g", 0.1976, 0.4226, 0.2125], ["O", "4g", 0.2261, 0.3046, 0.6315], ["O", "4g", 0.3208, 0.2134, 0.5055], ["O", "4g", 0.4525, 0.0104, 0.1073], ["O", "4g", 0.467, 0.4141, 0.3836]]}}, "values": {"formation_energy_eV_per_atom": -2.464, "energy_above_hull_meV_per_atom": 3, "band_gap_eV": 0.0, "states_at_fermi_level_per_eV_per_atom": 0.16, "unenhanced_sommerfeld_coefficient_mJ_per_K2_per_mol_of_atoms": 0.37, "density_g_per_cm3": 2.67, "volume_Å3_per_atom": 13.87, "magnetic_order": "ferromagnetic", "kind_of_order_is_decided_in_this_method": false, "net_moment_μB_per_formula_unit": 3.0, "dimensions_of_bonding": 3, "is_polar": false, "nearest_neighbours_Å": {"P–O": 1.49, "V–O": 1.88}, "neighbours": {"V": "6 O at 1.88 to 2.00 Å [VO₆ octahedron, angles 86 to 93°]", "P1, P2 and P3": "4 O at 1.49 to 1.61 Å", "O1, O2, O3, O6, O7 and O8": "1 P at 1.49 to 1.52 Å and 1 V at 1.88 to 2.00 Å (P–O–V 136 to 144°)", "O4 and O5": "2 P at 1.57 to 1.61 Å (133 to 137° apart)"}, "lowest_mixture_of_other_formulas": [{"formula": "VP3O9", "space_group": "Cc", "share_of_atoms": 0.565, "formation_energy_eV_per_atom": -2.471, "structure_is_from": "the Materials Project"}, {"formula": "VP2O7", "space_group": "P-1", "share_of_atoms": 0.435, "formation_energy_eV_per_atom": -2.462, "structure_is_from": "Alexandria"}], "energy_above_that_mixture_meV_per_atom": 3}, "notes_on_the_results": {"notes": ["Through its 6 O, V shares corners with 6 P. Through their 4 O, P1 and P3 each share corners with 2 V and 2 P (P–O–P 133 to 137°). Through its 4 O, P2 shares corners with 3 V and 1 P (P–O–P 137°).", "The magnetic order is undecided, since the lowest states are too close to rank with confidence.", "Occupations of the d shells' natural orbitals, out of 1 for each spin, with U = 1 eV on V: V, majority 0.98, 0.64, 0.28, 0.23, 0.16 and minority 0.24, 0.22, 0.12, 0.10, 0.08.", "The electrons with a U may settle in several states, and this is the lowest that a search found in this cell.", "Its Fermi level lies about 0.9 eV above a gap of about 1.2 eV, with 6 electrons between them for every 46 atoms, and about 0.2 eV below a gap of about 0.7 eV, with 2 holes between them for every 46 atoms.", "The crystal comes out as a metal with its U, which suits insulators: a U favours moments, and an order of charges or orbitals that would open a gap can be missed."]}, "run_times": {"relaxation_and_ground_state": ["The learned potential PET-OMat, first guess at the structure, which DFT may not use (46 atoms): 14 s on 4 vCPUs (AMD EPYC).", "r²SCAN+U single point, 3 runs (46 atoms, spin-polarised): from 40 s (12 k-points, light settings) to 54 s (16 k-points) on 4 vCPUs (Intel Xeon), summing to 2.3 min.", "r²SCAN+U single point, 15 runs: from 19 s (46 atoms, 48 k-points, light settings) to 4.5 min (46 atoms, 144 k-points, spin-polarised) on 16 vCPUs, summing to 18 min.", "r²SCAN+U single point (46 atoms, 144 k-points, spin-polarised): 5 s on one H100 GPU.", "r²SCAN+U search for the lowest filling of the orbitals, 2 runs (46 atoms, 9 k-points, spin-polarised, light settings): 3.4 to 7.8 min each on 4 vCPUs (AMD EPYC).", "r²SCAN+U relaxation, 3 runs (spin-polarised): from 86 s (46 atoms, 60 k-points, 8 steps) to 3.1 min (92 atoms, 18 k-points, 10 steps) on 16 vCPUs (AMD EPYC), summing to 7.0 min.", "r²SCAN+U single point, 9 runs (spin-polarised, light settings): from 30 s (92 atoms, 24 k-points) to 67 s (46 atoms, 48 k-points) on 16 vCPUs (AMD EPYC), summing to 6.9 min.", "r²SCAN+U single point with band energies (46 atoms, 144 k-points, bands at 135 k-points, spin-polarised): 3.4 min on 16 vCPUs (AMD EPYC).", "r²SCAN+U single point with band energies (46 atoms, 144 k-points, bands at 20 k-points, spin-polarised): 5 s on one H100 GPU.", "Together these used 10 vCPU-hours and 10 s of an H100."]}}